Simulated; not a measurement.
{"material": "amorphous SiO₂/largely crystalline HfO₂ with an oxide layer of 50% Ca and 50% Mg, at 10.9×10¹⁴ cations/cm²", "family": "thinner and thicker dipole layers between amorphous silica and largely crystalline hafnia", "design": {"dopant": "Ca", "codopant": "Mg", "share": 50, "cations": 12}, "added_cations_1e14_per_cm2": {"Ca": 5.44, "Mg": 5.44}, "method": "Learned potentials made this structure. NEP89 quenched the two films, and PET-MAD relaxed them, and then, with every mass set to 25 u, melted the middle of the stack at 5000 K, held it at 3200 K for 4.5 ps, cooled it to 1400 K in 9 ps and then to 100 K, and relaxed it. r²SCAN at 500 eV (PAW, Γ point, dipole correction) then relaxed it for up to 12 steps, towards 0.12 eV/Å. Atoms tagged 0 stayed where the potentials put them, and those tagged 2 moved as one body. The undoped stacks' and crystalline oxides' values were calculated beforehand in the DFT code, with the same PAW files. A threshold shift is the vacuum step of a blank, which is the same stack with a layer of HfO₂, less this stack's. The blank's layer has as many cations as this one. What HSE06 adds to the blank is taken from a blank with eight. No cell was tested for whether bonds still join the silica to the hafnia.", "check_against_measurements": "At this dose the method failed its check. With La, Al and Y, mean shifts from the blank were 0.37 V off, where predicting no shift gives 0.29, though the three came out in the measured order. From the stack with no layer, which wasn't the check's zero, they were 0.20 V off. The measured values were interpolated or scaled from other doses, and the other elements and quantities are unchecked at this one. No measured shift was compared for Ca. Measured with Mg alone, in other stacks: −0.2 V (Ritzenthaler et al., ICICDT 2015) and −0.5 V (Sato et al., VLSI Symposium 2008), both at unknown doses.", "limits": "There is no silicon channel, gate metal or fixed charge, and the layer was put at the interface by hand. The potentials have no explicit long-range electrostatics. PET-MAD's energies favour large dipoles more than r²SCAN's do, so it probably exaggerates differences between layers. The slab's free faces can set its gap. The melt's height is fixed by an assumed volume for each oxide, which the added thickness mostly repeats.", "note": "This is one small glass. Its step scatters from glass to glass by 0.6 to 1.2 V, depending on the layer, so only the mean of many is a prediction. A state's shares are as the DFT code divides it among the atoms, and another division would give other shares.", "zero_of_the_shifts": "The blank only adds HfO₂ to HfO₂, which should shift nothing, yet its vacuum step lies 0.41 ± 0.05 V from that of the stack with no layer, for an unknown cause. So the zero of these shifts is unsure by about that much, and those from the blank were mostly more negative than the measured ones.", "threshold_shift_of_all_cells_V": {"mean": -1.0, "standard_error": 0.08, "cells": 127, "mean_from_the_stack_with_no_layer": -0.579}, "r2SCAN": {"vacuum_step_hafnia_less_silica_eV": 0.109, "slab_gap_eV": 3.839, "highest_filled_state_shares": {"O": 0.94, "Si": 0.0, "Hf": 0.03, "Mg": 0.0, "Ca": 0.02}, "lowest_empty_state_shares": {"O": 0.68, "Si": 0.2, "Hf": 0.01, "Mg": 0.06, "Ca": 0.05}, "threshold_shift_V": -1.634, "largest_force_left_eV_per_angstrom": 0.45, "dopants": {"Ca": {"effective_coordination_number": 5.12, "oxygen_bond_angstrom": 2.342, "share_of_its_oxygens_on_Si": 0.5, "share_of_its_oxygens_on_Hf": 0.69}, "Mg": {"effective_coordination_number": 4.36, "oxygen_bond_angstrom": 2.043, "share_of_its_oxygens_on_Si": 0.6, "share_of_its_oxygens_on_Hf": 0.6}}, "Si_O_Si_bridges": 39, "oxygens_on_one_Si": 18, "O_O_bonds": 0}, "structure_from_the_learned_potentials": {"cell_angstrom": [10.5, 10.5, 29.0], "elements": "O O Si Si O O O O O Si O O O Si Si Si O O Si O Si O O Si O Si O Si O O O O O O O Si Si O Si O Si Si Si O O O Si Si O Si O O O O Si O O Si O O O O O O Si O O O O O Si O Hf O O O O Hf Hf Hf O O O O O Hf O Hf O Hf O O O O Hf Hf O O Hf O O O Hf Hf Hf O O O O Hf O O Hf O O Hf Hf O O O O O O O O Hf O Hf O O O O Hf O O O Hf Hf O Hf O O Hf O Mg Mg O Mg O Mg O Mg O O O O O Ca Mg O O Ca Ca O Ca O Ca Ca", "tags": "010111000101001111101011001110110110000000100001010000011011101101010011221212221111212121112222121211121222112221121122122111121112122122211212111111111111111111111111", "positions_angstrom": [[4.548, 9.423, 6.195], [9.86, 3.575, 9.206], [1.286, 8.733, 8.804], [0.498, 2.515, 9.678], [8.626, 8.545, 14.86], [3.557, 1.37, 10.775], [8.358, 1.677, 8.365], [8.595, 7.397, 7.658], [8.01, 4.345, 7.47], [4.372, 5.517, 10.037], [7.079, 8.586, 5.705], [10.352, 1.586, 10.831], [4.397, 6.359, 8.582], [4.321, 5.8, 7.085], [7.146, 7.838, 14.728], [2.671, 10.438, 11.191], [9.057, 8.749, 9.96], [8.522, 4.791, 12.311], [9.447, 5.886, 11.555], [0.946, 1.65, 8.347], [9.359, 7.384, 9.091], [2.76, 8.645, 8.116], [5.92, 1.459, 9.608], [6.096, 2.55, 14.11], [8.089, 6.135, 5.479], [7.242, 4.876, 6.126], [7.327, 9.196, 11.979], [4.461, 2.22, 9.64], [3.6, 9.458, 11.998], [6.336, 0.711, 5.223], [2.847, 5.713, 10.57], [4.603, 3.817, 10.008], [6.229, 2.314, 7.262], [9.069, 3.986, 15.536], [2.562, 4.158, 12.721], [0.662, 1.818, 6.736], [0.393, 9.435, 6.129], [3.767, 2.085, 8.197], [6.037, 2.273, 5.665], [2.039, 2.406, 6.16], [8.977, 3.139, 7.934], [6.831, 1.205, 8.263], [0.06, 0.951, 12.31], [0.237, 0.528, 5.83], [6.647, 10.227, 7.642], [4.456, 2.57, 5.524], [3.451, 2.866, 6.78], [8.826, 8.832, 11.582], [1.895, 8.942, 5.688], [1.888, 4.661, 11.36], [9.952, 2.892, 6.651], [6.951, 3.549, 5.153], [3.434, 4.455, 7.062], [9.718, 8.455, 5.536], [8.378, 7.651, 6.071], [4.716, 1.643, 14.199], [1.683, 3.397, 10.319], [3.227, 8.516, 6.542], [9.644, 10.078, 12.351], [0.475, 5.382, 11.661], [10.232, 1.894, 13.556], [3.613, 6.975, 6.215], [0.905, 4.034, 16.501], [5.42, 6.132, 11.078], [6.135, 9.835, 6.145], [8.93, 6.11, 10.003], [0.512, 7.299, 8.981], [9.368, 7.403, 12.171], [0.296, 9.447, 7.742], [5.799, 5.492, 6.519], [9.962, 4.825, 16.61], [1.671, 9.7, 10.102], [1.399, 0.031, 22.317], [5.234, 8.785, 21.838], [9.266, 7.012, 19.69], [0.03, 0.035, 23.79], [8.86, 1.8, 18.199], [9.236, 1.781, 23.417], [1.398, 7.031, 22.316], [9.236, 8.779, 23.42], [6.386, 5.088, 18.063], [9.012, 10.452, 19.975], [3.64, 8.982, 18.166], [3.557, 6.341, 16.974], [5.279, 7.034, 23.796], [0.026, 5.438, 19.74], [8.09, 0.031, 23.845], [5.333, 5.333, 19.751], [2.51, 1.781, 22.033], [2.62, 7.158, 18.498], [3.877, 3.766, 19.5], [6.529, 7.305, 16.145], [0.031, 7.034, 23.79], [8.09, 3.532, 23.844], [3.983, 8.78, 23.421], [6.647, 7.031, 22.322], [9.32, 4.631, 18.167], [10.483, 5.287, 21.833], [5.06, 8.902, 16.417], [7.758, 1.781, 22.034], [4.001, 6.859, 19.824], [1.15, 10.475, 19.904], [7.414, 0.021, 18.393], [1.398, 3.531, 22.316], [2.168, 10.414, 17.728], [8.09, 7.03, 23.847], [5.279, 0.033, 23.794], [7.759, 5.282, 22.033], [3.65, 1.371, 18.396], [5.063, 2.016, 19.758], [7.761, 8.78, 22.034], [5.279, 3.533, 23.796], [3.982, 5.28, 23.422], [3.659, 3.391, 16.582], [1.104, 8.003, 14.774], [3.983, 1.78, 23.423], [4.836, 1.692, 16.507], [6.276, 8.81, 18.246], [10.484, 8.785, 21.833], [5.232, 5.286, 21.839], [6.517, 6.917, 20.246], [0.03, 3.532, 23.788], [2.838, 3.532, 23.844], [6.776, 6.694, 13.658], [1.139, 1.784, 18.011], [10.315, 1.566, 19.643], [6.477, 3.524, 20.228], [6.648, 0.03, 22.322], [6.198, 0.213, 20.088], [6.19, 2.035, 18.122], [0.739, 3.435, 20.107], [2.838, 0.031, 23.845], [10.274, 8.48, 16.1], [10.483, 1.786, 21.831], [2.512, 8.781, 22.03], [1.21, 7.151, 20.216], [9.235, 5.281, 23.418], [6.647, 3.532, 22.322], [5.232, 1.786, 21.838], [2.356, 3.481, 18.06], [1.621, 5.339, 18.539], [2.837, 7.031, 23.843], [10.181, 8.787, 19.626], [2.511, 5.281, 22.032], [6.598, 5.265, 12.367], [7.603, 10.338, 13.588], [6.212, 3.096, 15.634], [5.211, 8.524, 19.846], [8.966, 9.119, 17.816], [7.589, 3.463, 18.26], [6.221, 0.131, 16.569], [8.903, 3.347, 13.659], [1.046, 8.537, 17.972], [7.473, 1.818, 13.674], [1.664, 0.551, 12.378], [9.994, 6.448, 16.481], [0.778, 10.352, 16.151], [10.301, 1.94, 16.112], [3.854, 2.77, 12.75], [3.962, 8.022, 14.896], [5.655, 3.703, 13.043], [2.535, 9.648, 14.268], [5.374, 5.216, 16.13], [3.543, 0.068, 16.146], [2.425, 6.328, 15.027], [6.229, 9.178, 14.427], [5.303, 8.156, 12.483], [7.683, 7.024, 18.138]]}, "structure_after_r2SCAN": {"cell_angstrom": [10.5, 10.5, 29.0], "elements": "O O Si Si O O O O O Si O O O Si Si Si O O Si O Si O O Si O Si O Si O O O O O O O Si Si O Si O Si Si Si O O O Si Si O Si O O O O Si O O Si O O O O O O Si O O O O O Si O Hf O O O O Hf Hf Hf O O O O O Hf O Hf O Hf O O O O Hf Hf O O Hf O O O Hf Hf Hf O O O O Hf O O Hf O O Hf Hf O O O O O O O O Hf O Hf O O O O Hf O O O Hf Hf O Hf O O Hf O Mg Mg O Mg O Mg O Mg O O O O O Ca Mg O O Ca Ca O Ca O Ca Ca", "tags": "010111000101001111101011001110110110000000100001010000011011101101010011221212221111212121112222121211121222112221121122122111121112122122211212111111111111111111111111", "positions_angstrom": [[4.548, 9.423, 6.195], [9.858, 3.532, 9.223], [1.286, 8.733, 8.804], [0.473, 2.445, 9.687], [8.201, 8.396, 14.61], [3.594, 1.278, 10.719], [8.358, 1.677, 8.365], [8.595, 7.397, 7.658], [8.01, 4.345, 7.47], [4.33, 5.426, 9.969], [7.079, 8.586, 5.705], [10.338, 1.43, 10.762], [4.397, 6.359, 8.582], [4.321, 5.8, 7.085], [6.847, 7.497, 14.371], [2.731, 10.365, 11.124], [8.986, 8.659, 9.991], [8.456, 4.55, 12.082], [9.37, 5.743, 11.474], [0.946, 1.65, 8.347], [9.353, 7.347, 9.095], [2.76, 8.645, 8.116], [5.935, 1.438, 9.604], [5.936, 2.311, 13.884], [8.089, 6.135, 5.479], [7.242, 4.876, 6.126], [7.475, 9.295, 12.067], [4.47, 2.177, 9.631], [3.594, 9.243, 11.805], [6.336, 0.711, 5.223], [2.829, 5.599, 10.576], [4.605, 3.77, 9.928], [6.229, 2.314, 7.262], [8.564, 3.57, 15.246], [2.447, 4.086, 12.771], [0.662, 1.818, 6.736], [0.393, 9.435, 6.129], [3.767, 2.085, 8.197], [6.037, 2.273, 5.665], [2.039, 2.406, 6.16], [8.977, 3.139, 7.934], [6.831, 1.205, 8.263], [0.143, 0.758, 12.212], [0.237, 0.528, 5.83], [6.647, 10.227, 7.642], [4.456, 2.57, 5.524], [3.451, 2.866, 6.78], [8.9, 8.753, 11.646], [1.895, 8.942, 5.688], [1.84, 4.573, 11.367], [9.952, 2.892, 6.651], [6.951, 3.549, 5.153], [3.434, 4.455, 7.062], [9.718, 8.455, 5.536], [8.378, 7.651, 6.071], [4.686, 1.236, 13.865], [1.671, 3.28, 10.37], [3.227, 8.516, 6.542], [10.064, 9.751, 12.23], [0.426, 5.297, 11.627], [10.176, 1.719, 13.38], [3.613, 6.975, 6.215], [0.504, 3.84, 15.859], [5.464, 6.012, 10.896], [6.135, 9.835, 6.145], [8.934, 6.013, 9.908], [0.512, 7.299, 8.981], [9.274, 7.232, 12.127], [0.296, 9.447, 7.742], [5.799, 5.492, 6.519], [9.513, 4.485, 16.198], [1.649, 9.724, 10.064], [0.933, -0.426, 21.863], [4.768, 8.329, 21.384], [8.823, 6.622, 19.28], [-0.435, -0.422, 23.336], [8.592, 1.327, 17.574], [8.77, 1.324, 22.964], [0.932, 6.574, 21.862], [8.77, 8.323, 22.966], [5.952, 4.658, 17.542], [8.655, 10.09, 19.503], [3.224, 8.403, 17.687], [2.939, 5.235, 16.764], [4.813, 6.577, 23.342], [-0.521, 4.978, 19.329], [7.625, -0.426, 23.392], [4.941, 4.829, 19.258], [2.045, 1.324, 21.58], [2.146, 6.617, 18.086], [3.481, 3.254, 18.87], [6.246, 6.854, 15.726], [-0.434, 6.577, 23.337], [7.625, 3.075, 23.39], [3.517, 8.323, 22.967], [6.182, 6.575, 21.868], [8.884, 4.182, 17.715], [10.018, 4.83, 21.379], [4.74, 8.468, 16.041], [7.293, 1.325, 21.58], [3.557, 6.346, 19.348], [0.792, 10.059, 19.347], [7.135, -0.361, 17.986], [0.932, 3.075, 21.863], [1.863, 9.965, 17.329], [7.624, 6.574, 23.393], [4.813, -0.424, 23.341], [7.294, 4.826, 21.579], [3.471, 0.703, 17.907], [4.722, 1.53, 19.315], [7.296, 8.324, 21.58], [4.814, 3.076, 23.342], [3.517, 4.824, 22.968], [3.22, 2.728, 15.825], [0.741, 7.417, 14.465], [3.518, 1.323, 22.969], [4.555, 1.191, 16.105], [5.878, 8.465, 17.785], [10.018, 8.329, 21.38], [4.767, 4.829, 21.385], [6.066, 6.459, 19.756], [-0.435, 3.076, 23.335], [2.372, 3.075, 23.39], [6.752, 6.468, 13.184], [0.937, 1.494, 17.537], [9.993, 1.194, 19.112], [5.973, 3.084, 19.808], [6.182, -0.426, 21.869], [5.848, -0.238, 19.666], [5.917, 1.52, 17.705], [0.2, 3.012, 19.724], [2.373, -0.426, 23.391], [9.926, 8.09, 15.729], [10.018, 1.329, 21.378], [2.046, 8.325, 21.576], [0.784, 6.705, 19.753], [8.769, 4.824, 22.965], [6.181, 3.075, 21.868], [4.766, 1.33, 21.384], [2.084, 3.322, 17.371], [0.979, 4.907, 18.094], [2.372, 6.574, 23.39], [9.789, 8.356, 19.185], [2.045, 4.825, 21.578], [6.49, 4.938, 12.133], [6.989, 10.136, 13.919], [5.947, 2.767, 15.445], [4.791, 8.043, 19.39], [8.604, 8.678, 17.418], [7.199, 3.01, 17.126], [6.138, -0.252, 15.935], [8.727, 3.035, 13.357], [0.652, 8.064, 17.53], [7.322, 1.601, 13.473], [1.8, 0.576, 12.324], [9.406, 6.096, 16.063], [0.533, 9.914, 15.729], [10.074, 1.536, 15.716], [3.441, 2.405, 12.851], [3.556, 7.213, 14.981], [5.421, 3.511, 12.926], [2.299, 8.886, 13.952], [4.904, 4.922, 15.614], [3.34, -0.466, 15.652], [1.856, 5.544, 14.68], [5.689, 8.646, 14.024], [5.539, 8.092, 11.819], [7.276, 6.585, 17.729]]}, "run_times": ["melt and quench of 2 cells with the learned potential PET-MAD, 64 runs (168 atoms): 3,122 to 6,261 s each on 4 vCPUs (AMD EPYC, Intel Xeon).", "r²SCAN relaxation, 127 runs (168 atoms): 114 to 1,164 s each on 16 vCPUs (AMD EPYC, Intel Xeon).", "HSE06 single point, 4 runs (168 atoms): 612 to 856 s each on 16 vCPUs (AMD EPYC, Intel Xeon)."]}